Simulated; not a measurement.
{"formula": "Ba4BiInO8", "space_group": "Cmmm", "property": "vacancy", "of": {"defect": "In vacancy", "charge": 0}, "method": {"name": "r²SCAN supercell, relaxed in a fixed cell", "program": "dft", "known_error": "In 25 pure metals the vacancy's energy was 0.3 eV from the measured one on average and up to 1.1 eV off, and five vacancies other than O's in compounds with a gap were 0.2 to 1.1 eV too low; no alloy or metallic compound was checked, and of magnetic compounds only two oxides, whose O vacancies were 0.3 and 0.9 eV too high."}, "notes": ["It is in a supercell of 84 atoms that repeats every 12.1 Å.", "In the compound the chemical potential of In is at most its element's, and wherever it is lower, the vacancy costs less by as much.", "Only the neutral defect was calculated, though in a crystal with a gap a charged one may cost less.", "The values leave out spin–orbit coupling.", "The remaining notes are on the crystal's structure and ground state.", "The gap of an oxide of Zn, Cd, In or tetravalent Sn in r²SCAN is often half the real one."], "values": {"formation_energy_with_its_atom_put_in_its_element_eV": 7.72, "the_same_with_no_atom_moved_eV": 8.91, "element_as": "tetragonal In (space group I4/mmm)", "change_of_net_moment_muB": 1.0}, "structure": {"cell": {"a": 6.022, "b": 13.324, "c": 6.026}, "sites": [["Ba", "4i", 0, 0.3556, 0], ["Ba", "4j", 0, 0.1472, 0.5], ["Bi", "2a", 0, 0, 0], ["In", "2c", 0.5, 0, 0.5], ["O", "4i", 0, 0.1596, 0], ["O", "4j", 0, 0.3395, 0.5], ["O", "8o", 0.2465, 0, 0.2436]], "relaxed_in": "r²SCAN", "starting_structure": "a calculated one, made by putting other elements into a structure from the Materials Project or the Crystallography Open Database and relaxing it with the learned potential PET-OMat"}, "ground_state": {"method": "r²SCAN", "program": "dft", "energy_above_hull_meV_per_atom": 0, "magnetic_order": "none"}, "notes_on_the_results": {"notes": ["Relaxing moves the nearest atoms: 6 O by between 0.32 Å inwards and 0.26 Å outwards. That counts only the distance from the site, and the whole move is up to 1.18 Å. The only distance that shortens by 0.4 Å or more, to under 3.6 Å, is O–O, from 3.05 to 1.33 Å.", "The crystal's gap in r²SCAN is 1.92 eV, and the vacancy leaves 2.0 electrons in it, about 0.4 eV above the valence band, and 1.0 empty states in it, about 1.0 eV above the valence band. Further empty levels lie down to about 0.2 eV under the conduction band.", "One Ba lies 7.6 Å away, about as far as the supercell reaches, yet its bond to one O, which is 6.4 Å from the defect, goes from 3.02 to 2.85 Å. So the distortion may be that of the defect and its copies together, and a lone one's may differ. A learned potential (PET-OMat) gave DFT its first guess. It also pushed the atoms around this vacancy to look for other minima, and the lowest that it reached in that way led DFT to the form that counts. Such a search can miss a still lower one. Five further starting structures for DFT had a new bond between two of the vacancy's anions, or one anion moved into the empty site. Those gave no clearly lower form. Also relaxed: the same site from its first guess, 0.23 eV higher (its largest move is O's 0.24 Å); the same site from a starting structure with bonded anions, 1.48 eV higher (its largest move is O's 0.78 Å, its shortest new contact is O–O at 1.49 Å and its highest filled level lies about 0.5 eV above the valence band); the same site from a starting structure with bonded anions, 1.59 eV higher (its largest move is O's 0.80 Å, its shortest new contact is O–O at 1.49 Å and its highest filled level lies about 0.6 eV above the valence band)."]}, "run_times": {"this_property": ["The learned potential PET-OMat, relaxations of a supercell with a vacancy (83 atoms, 1 defect position): 56 s on 16 vCPUs (Intel Xeon).", "r²SCAN relaxation in a fixed cell, 15 runs (9 k-points): from 46 s (83 atoms, 5 steps) to 5.7 min (83 atoms, spin-polarised, 16 steps) on 16 vCPUs, summing to 37 min.", "r²SCAN single point, 17 runs: from 50 s to 3.9 min (both of those: 83 atoms, 9 k-points, spin-polarised) on 16 vCPUs, summing to 23 min.", "r²SCAN single point, 2 runs (14 atoms): 9 s (54 k-points) and 12 s (96 k-points) on 4 vCPUs (AMD EPYC).", "Together these used 16 vCPU-hours.", "Its runs, timed or not, include those on the perfect crystal, but not any shared ones behind its element's energy."]}}